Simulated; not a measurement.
{"formula": "V2CuAl", "space_group": "P4/mmm", "property": "relaxed structure and formation energy", "method": {"name": "r²SCAN", "program": "dft", "known_error": "On magnetic metals in our tests, it missed measured formation enthalpies by 0.08 eV per atom and volumes by 2% on average. Its competing phases and elements may have used any of our builds. Put on one zero, their energies agreed within 0.13 meV per atom in nine of ten, but about one magnetic run in fifty ended in another state."}, "notes": ["A learned potential took the relaxation's first steps, and DFT finished it. No distortion of lower symmetry was looked for, except any that an order of spins or orbitals brings, so the crystal may be unstable against one.", "The hull is built from a list of measured and predicted phases of these elements, in the same method. Most of those were relaxed by a learned potential and then loosely by DFT, which in a few left the potential's cell as it was.", "In our tests the cohesive energies of 22 transition metals missed by 0.4 eV per atom on average, and a compound carries its elements' errors in proportion.", "The states at the Fermi level are averaged over about 0.1 eV.", "The formation energy is relative to bcc V, fcc Cu and fcc Al.", "r²SCAN can give a metal moments that are too large, or that the real one lacks, and can choose the wrong order."], "structure": {"cell": {"a": 3.6, "c": 4.163}, "sites": [["V", "2e", 0, 0.5, 0.5], ["Cu", "1a", 0, 0, 0], ["Al", "1c", 0.5, 0.5, 0]], "relaxed_in": "r²SCAN", "before_relaxation": {"source": "a calculated one from the Alexandria database", "space_group": "P4/mmm", "cell": {"a": 3.571, "c": 4.187}, "sites": [["V", "2e", 0, 0.5, 0.5], ["Cu", "1a", 0, 0, 0], ["Al", "1c", 0.5, 0.5, 0]]}}, "values": {"formation_energy_eV_per_atom": -0.234, "energy_above_hull_meV_per_atom": 17, "cohesive_energy_eV_per_atom": 4.44, "band_gap_eV": 0.0, "states_at_fermi_level_per_eV_per_atom": 0.45, "unenhanced_sommerfeld_coefficient_mJ_per_K2_per_mol_of_atoms": 1.07, "density_g_per_cm3": 5.92, "volume_Å3_per_atom": 13.49, "magnetic_order": "antiferromagnetic", "kind_of_order_is_decided_in_this_method": true, "net_moment_μB_per_formula_unit": 0.0, "dimensions_of_bonding": 3, "is_polar": false, "nearest_neighbours_Å": {"Cu–Al": 2.55, "V–V": 2.55}, "neighbours": {"V": "4 V at 2.55 Å, 4 Cu at 2.75 Å and 4 Al at 2.75 Å [cuboctahedron]", "Cu": "4 Al at 2.55 Å and 8 V at 2.75 Å [cuboctahedron]", "Al": "4 Cu at 2.55 Å and 8 V at 2.75 Å [cuboctahedron]"}, "shortest_distances_of_other_pairs_Å": {"Cu–Cu": 3.6, "Al–Al": 3.6}, "lowest_mixture_of_other_formulas": [{"formula": "V3Al", "space_group": "Fm-3m", "share_of_atoms": 0.667, "formation_energy_eV_per_atom": -0.278, "structure_is_from": "our own calculations"}, {"formula": "Cu3Al", "space_group": "Pmmn", "share_of_atoms": 0.333, "formation_energy_eV_per_atom": -0.199, "structure_is_from": "the Materials Project"}], "energy_above_that_mixture_meV_per_atom": 17}, "notes_on_the_results": {"notes": ["Another structure of this formula, one from Alexandria in space group P2_1/m, lies 62 meV per atom above the crystal."]}, "run_times": {"relaxation_and_ground_state": ["The learned potential PET-OMat, first guess at the structure, which DFT may not use (4 atoms): 12 s on 4 vCPUs (AMD EPYC).", "r²SCAN single point, 11 runs: from 5 s (4 atoms, 588 k-points, light settings) to 30 s (8 atoms, 784 k-points, spin-polarised) on 4 vCPUs, summing to 2.3 min.", "r²SCAN relaxation, 4 runs (4 atoms, 720 k-points, spin-polarised): from 14 s (6 steps) to 25 s (5 steps) on 4 vCPUs (Intel Xeon), summing to 71 s.", "r²SCAN relaxation, 2 runs: 7 s (4 atoms, 3,718 k-points, 5 steps) and 9 s (8 atoms, 384 k-points, spin-polarised, 6 steps) on 16 vCPUs (AMD EPYC).", "r²SCAN single point with band energies (8 atoms, 784 k-points, bands at 205 k-points, spin-polarised): 9 s on 16 vCPUs (AMD EPYC).", "Together these used 22 vCPU-minutes."]}}